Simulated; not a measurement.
{"formula": "CeNpN3", "space_group": "Pnma", "property": "orbital make-up of the electronic states", "method": {"name": "r²SCAN, with Löwdin's projections of the states", "program": "our DFT code", "known_error": "In our tests on 61 crystals, our DFT code and VASP agreed within 0.05 eV on a centre and 1 point on a share nine times in ten, but another choice of orbitals often changes a share by 10 to 60% of itself, and typically moves a centre by 0.1 eV, or by 0.3 for an early metal's d and 0.7 for a metal's p."}, "notes": ["Our DFT code projects the states on free atoms' orbitals, made orthogonal by Löwdin's method, and our own script averages over energy, so counts and shares are approximate.", "A shell's centre is the mean energy of the middle 80% of its filled states, over all its element's atoms, and its marks are the means around their 10% and 90% points. Its count includes its share of the bonds, so a formally empty shell has one too.", "What a shell has below the lowest energy that is counted, as in the 2s bands of N, O and F, is left out, so its count can be short.", "Energies are from the Fermi level, and states are counted down to −12 eV. A shell may have gaps between its marks, so its centre is a mean and needn't be a level. Weight in a distant band can pull a mark far out, and the centre too.", "In reality the 5f states of Np are much changed by spin–orbit coupling and by correlation, which are left out, so their figures are only a rough guide.", "Densities of states are of both spins, and are converged to about 5%, except beside narrow peaks and in dips. Those at the Fermi level are averaged over about 0.1 eV, so beside a steep edge they take in its tail.", "The rest of the states lies in shells that aren't named, such as most elements' outer s, or in no orbital, as between the atoms. Most metals' empty p shells aren't projected on, so their neighbours' counts and shares take in part of that weight.", "The d shells of Ce and Np are wide enough to take in part of the neighbours' states, so their weight in the filled states and at the Fermi level can be too high.", "These states are calculated without spin–orbit coupling, which would split Ce 4f.", "The remaining notes are on the crystal's structure and ground state.", "r²SCAN leaves the 4f electron of trivalent Ce at the Fermi level, which can make an insulator a metal. A partly filled 4f shell has several states in r²SCAN, and a calculation can end in one that is up to 0.1 eV per atom above the lowest.", "A partly filled 5f shell has several states in r²SCAN, and a calculation can end in one that is up to 0.1 eV per atom above the lowest, with another gap and another ranking of the magnetic orders. In our tests, r²SCAN's volumes for metals with moments on uranium, plutonium or americium ran from 6% too small to 15% too large.", "The ground state's moments on neptunium are the spins alone, without the orbital moments that spin–orbit coupling brings. The real moments on neptunium, and their order, may be quite different, and in many such metals they vanish.", "DFT can miss strong correlation in the 5f bands of neptunium, so the real states at the Fermi level may be quite different.", "r²SCAN can give a metal moments that are too large, or that the real one lacks, and can choose the wrong order."], "structure": {"cell": {"a": 5.984, "b": 8.354, "c": 5.826}, "sites": [["Ce", "4c", 0.0489, 0.25, 0.4905], ["Np", "4a", 0, 0, 0], ["N", "4c", 0.4659, 0.25, 0.6061], ["N", "8d", 0.1913, 0.5538, 0.715]], "relaxed_in": "r²SCAN", "starting_structure": "a calculated one from the Alexandria database"}, "values": {"filled_shells": {"Ce 5d": {"electrons_per_atom": 1.4, "centre_eV": -3.53, "lower_mark_eV": -5.4, "upper_mark_eV": -2.0}, "Ce 4f": {"electrons_per_atom": 1.1, "centre_eV": -0.64, "lower_mark_eV": -3.1, "upper_mark_eV": -0.1}, "Np 6d": {"electrons_per_atom": 1.8, "centre_eV": -4.14, "lower_mark_eV": -5.1, "upper_mark_eV": -2.6}, "Np 5f": {"electrons_per_atom": 3.8, "centre_eV": -2.25, "lower_mark_eV": -3.8, "upper_mark_eV": -1.1}, "N 2p": {"electrons_per_atom": 3.7, "centre_eV": -3.28, "lower_mark_eV": -4.7, "upper_mark_eV": -1.8}}, "states_at_the_fermi_level_per_eV_per_atom": 0.46, "mean_states_per_eV_per_atom_in_ranges_from_the_fermi_level": {"−1.5 to 0 eV": 0.32, "−0.3 to 0 eV": 0.66, "0 to 0.3 eV": 0.4, "0 to 1.5 eV": 1.75}, "shares_at_the_fermi_level_percent": {"Ce 4f": 71, "Np 5f": 22, "Ce 5d": 2, "N 2p": 2, "Np 6d": 2, "the rest": 1}, "states_at_the_fermi_level_per_eV_per_atom_of_its_element": {"Ce 5d": 0.048, "Ce 4f": 1.63, "Np 6d": 0.036, "Np 5f": 0.51, "N 2p": 0.016}}, "ground_state": {"method": "r²SCAN", "program": "our DFT code", "energy_above_hull_meV_per_atom": 7, "magnetic_order": "ferromagnetic"}, "notes_on_the_results": {"notes": ["Within 1.5 eV of the Fermi level the density of states, per eV and atom and averaged over about 0.1 eV, is highest (3.79) at the upper end of that range. Unaveraged, it is under 0.002, as in a gap or a very light band, from about −1.07 to −0.32 eV.", "The remaining notes are on the crystal's structure and ground state.", "Spin–orbit coupling takes the ground state's density of states at the Fermi level from 0.46 to 0.58 per eV per atom."]}, "run_times": {"this_property": ["Our DFT code, r²SCAN single point with density of states (20 atoms, 180 k-points, 968-point k-mesh for the density of states, spin-polarised): 3.8 min on 16 vCPUs (Intel Xeon)."]}}